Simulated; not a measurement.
{"formula": "CoRuP", "space_group": "P4/nmm", "property": "orbital make-up of the electronic states", "method": {"name": "r²SCAN, with Löwdin's projections of the states", "program": "our DFT code", "known_error": "In our tests on 61 crystals, our DFT code and VASP agreed within 0.05 eV on a centre and 1 point on a share nine times in ten, but another choice of orbitals often changes a share by 10 to 60% of itself, and typically moves a centre by 0.1 eV, or by 0.3 for an early metal's d and 0.7 for a metal's p."}, "notes": ["Our DFT code projects the states on free atoms' orbitals, made orthogonal by Löwdin's method, and our own script averages over energy, so counts and shares are approximate.", "A shell's centre is the mean energy of the middle 80% of its filled states, over all its element's atoms, and its marks are the means around their 10% and 90% points. Its count includes its share of the bonds, so a formally empty shell has one too.", "Energies are from the Fermi level, and states are counted down to −12 eV, or −17 for P 3p. A shell may have gaps between its marks, so its centre is a mean and needn't be a level. Weight in a distant band can pull a mark far out, and the centre too.", "Densities of states are of both spins, and are converged to about 5%, except beside narrow peaks and in dips. Those at the Fermi level are averaged over about 0.1 eV, so beside a steep edge they take in its tail.", "The rest of the states lies in shells that aren't named, such as most elements' outer s, or in no orbital, as between the atoms. Most metals' empty p shells aren't projected on, so their neighbours' counts and shares take in part of that weight.", "The remaining notes are on the crystal's structure and ground state.", "r²SCAN puts the magnetic metals Cr, Fe and Co too low in energy beside many of their compounds, so one that has been made can seem unstable, most of all where that element is among its competing phases.", "r²SCAN can give a metal moments that are too large, or that the real one lacks, and can choose the wrong order."], "caution": "The crystal's structure or ground state is in some doubt; see the notes after the results.", "structure": {"origin_choice": 2, "cell": {"a": 3.543, "c": 5.654}, "sites": [["Co", "2a", 0.75, 0.25, 0], ["Ru", "2c", 0.25, 0.25, 0.3607], ["P", "2c", 0.25, 0.25, 0.7594]], "relaxed_in": "r²SCAN", "starting_structure": "a calculated one from the Alexandria database"}, "values": {"filled_shells": {"Co 3d": {"electrons_per_atom": 7.9, "centre_eV": -2.54, "lower_mark_eV": -5.3, "upper_mark_eV": -0.9}, "Ru 4d": {"electrons_per_atom": 7.2, "centre_eV": -2.91, "lower_mark_eV": -6.1, "upper_mark_eV": -0.8}, "P 3p": {"electrons_per_atom": 3.5, "centre_eV": -5.89, "lower_mark_eV": -7.7, "upper_mark_eV": -2.7}}, "states_at_the_fermi_level_per_eV_per_atom": 0.29, "mean_states_per_eV_per_atom_in_ranges_from_the_fermi_level": {"−1.5 to 0 eV": 0.93, "−0.3 to 0 eV": 0.23, "0 to 0.3 eV": 0.5, "0 to 1.5 eV": 0.53}, "shares_at_the_fermi_level_percent": {"Ru 4d": 49, "Co 3d": 39, "P 3p": 8, "the rest": 4}, "states_at_the_fermi_level_per_eV_per_atom_of_its_element": {"Co 3d": 0.34, "Ru 4d": 0.42, "P 3p": 0.073}}, "ground_state": {"method": "r²SCAN", "program": "our DFT code", "energy_above_hull_meV_per_atom": 34, "magnetic_order": "ferromagnetic"}, "notes_on_the_results": {"notes": ["Within 1.5 eV of the Fermi level the density of states, per eV and atom and averaged over about 0.1 eV, is highest (1.74) at −1.15 eV. It stays above half of that from −2.68 to −0.78 eV, which reaches beyond those 1.5 eV. Within 1.5 eV of the Fermi level it is lowest (0.20) at −0.15 eV.", "The remaining notes are on the crystal's structure and ground state.", "The crystal lies 34 meV per atom above another structure of this formula, one built by analogy with a form of FeCoP, in space group Pnma.", "The ground state leaves out spin–orbit coupling, which is strong on Ru, and can change or remove the moments, and with them the order and any gap."]}, "run_times": {"this_property": ["Our DFT code, r²SCAN single point with density of states (6 atoms, 700 k-points, 4,332-point k-mesh for the density of states, spin-polarised): 18 s on 16 vCPUs (AMD EPYC)."]}}